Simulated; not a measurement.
{"formula": "Pu2Ir3Zn", "space_group": "R-3m", "property": "Bader charges", "method": {"name": "r²SCAN, with Bader's analysis of the density", "program": "our DFT code", "known_error": "In our tests on over 100 crystals, our DFT code's and VASP's mean charges of an element differed by 0.01 e in the median, and by about 0.3 e at most, in perchlorates, where our DFT code's match a calculation with all the electrons."}, "notes": ["A Bader charge is not an oxidation state: in a salt it's usually smaller, and in an alloy it also counts how the atoms share the space.", "Our own script averages the atoms' charges, and gives any maximum of the density on a bond between two like atoms of a non-metal or metalloid to those atoms.", "Electrons between the atoms, as in an electride, count as an atom's unless the density has a maximum there.", "The values leave out spin–orbit coupling.", "The remaining notes are on the crystal's structure and ground state.", "A partly filled 5f shell has several states in r²SCAN, and a calculation can end in one that is up to 0.1 eV per atom above the lowest, with another gap and another ranking of the magnetic orders. In our tests, r²SCAN's volumes for metals with moments on plutonium ran from 6% too small to 10% too large.", "The ground state's moments on plutonium are the spins alone, without the orbital moments that spin–orbit coupling brings. The real moments on plutonium, and their order, may be quite different, and in many such metals they vanish.", "DFT can miss strong correlation in the 5f bands of plutonium, so the real states at the Fermi level may be quite different.", "r²SCAN can give a metal moments that are too large, or that the real one lacks, and can choose the wrong order."], "caution": "The crystal's structure or ground state is in some doubt; see the notes after the results.", "structure": {"cell": {"a": 5.514, "c": 12.155}, "sites": [["Pu", "6c", 0, 0, 0.3748], ["Ir", "9d", 0.5, 0, 0.5], ["Zn", "3a", 0, 0, 0]], "relaxed_in": "r²SCAN", "starting_structure": "a calculated one from the Alexandria database"}, "values": {"mean_charges_e": {"Pu": 1.3, "Ir": -0.96, "Zn": 0.29}, "mean_basin_volumes_Å3": {"Pu": 18.5, "Ir": 19.4, "Zn": 11.5}}, "ground_state": {"method": "r²SCAN", "program": "our DFT code", "energy_above_hull_meV_per_atom": 2, "magnetic_order": "antiferromagnetic"}, "notes_on_the_results": {"notes": ["The remaining notes are on the crystal's structure and ground state.", "In its magnetic order, a distortion strains the crystal by up to 0.4% and shifts atoms by up to 0.02 Å, which is averaged out in the structure that is given."]}, "run_times": {"this_property": ["Our DFT code, r²SCAN single point with Bader charges (12 atoms, 420 k-points, spin-polarised): 93 s on 16 vCPUs (AMD EPYC)."]}}